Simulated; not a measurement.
{"formula": "Sc2ZrZn8", "space_group": "Immm", "property": "optical response and colour of a metal", "method": {"name": "r²SCAN", "program": "dft", "known_error": "In our tests on 21 metals, its reflectance near 633 nm missed the measured one by 4 percentage points in the median, but by 19 to 28 in copper, TiN and AuAl₂, and in an earlier test by 38 in VN."}, "notes": ["The spectrum is that of independent particles, without local fields or spin–orbit coupling. The free electrons' damping isn't calculated, but taken as 0.1 eV. The transitions between bands are smeared by 0.1 eV, and their lifetimes, which would smooth peaks and dips, are left out.", "A reflectance is a flat surface's at normal incidence, and the colour is that of its mirror reflection in daylight. They and ε are means over polarisations. The film is free-standing and has that mean ε, and the sunlight is AM1.5G. The sphere is far smaller than the wavelength, and a value for a range is a mean over photon energy.", "The lowest plasmon is taken as the first energy at which ε₁ rises through zero with an ε₂ under 2, or under 5 if that zero is sharp. The strongest peak of energy loss can lie far higher. Over 8 eV ε₁ often grazes zero, so the plasmon can be many eV wide, and another zero could have counted. Its energy hasn't been tested against measurement."], "values": {"unscreened_plasma_energy_of_free_electrons_eV": 3.59, "least_unscreened_plasma_energy_over_polarisations_eV": 2.92, "polarisation_of_plasmon_and_onset": "along b", "lowest_plasmon_eV": 13.75, "interband_onset_eV": null, "reflectance_percent": {"450 nm": 52, "550 nm": 53, "633 nm": 55, "650 nm": 54}, "permittivity_at_633_nm": {"ε1": 0.95, "ε2": 22}, "interband_ε2": {"0.5 eV": 71, "0.75 eV": 50, "1 eV": 38, "1.25 eV": 25, "1.5 eV": 20, "2 eV": 22, "3 eV": 13, "5 eV": 11}, "colour_CIELAB": {"L*": 78, "a*": 0, "b*": 3, "C*": 3}, "sunlight_absorbed_by_an_opaque_piece_percent": 42, "daylight_through_a_10_nm_film_percent": 23, "width_of_hyperbolic_range_eV": 0.0, "absorption_of_a_small_sphere_in_water_um2_per_um3": {"400 to 700 nm": 16, "700 to 1350 nm": 5.5}, "mean_interband_ε2_from_800_to_2500_nm": 38}, "structure": {"cell": {"a": 4.626, "b": 5.563, "c": 13.91}, "sites": [["Sc", "4i", 0, 0, 0.3121], ["Zr", "2b", 0, 0.5, 0.5], ["Zn", "4f", 0.2528, 0.5, 0], ["Zn", "4j", 0.5, 0, 0.2014], ["Zn", "8l", 0, 0.2278, 0.1251]], "relaxed_in": "r²SCAN", "starting_structure": "a calculated one from the Alexandria database"}, "ground_state": {"method": "r²SCAN", "program": "dft", "energy_above_hull_meV_per_atom": 64, "magnetic_order": "none"}, "notes_on_the_results": {"notes": ["The free electrons' plasma energy is 3.59 eV (3.7 along a, 4.1 along b and 2.9 along c). The plasmon is given for light polarised along b, where the crystal conducts best. That polarisation's ε₁ first rises through zero at 2.94 eV, but with an ε₂ of 10 that is too damped to count as a plasmon. The lowest zero that is sharp, or has little loss, is the plasmon at 13.75 eV.", "For light polarised along b, the ε₂ of the transitions between bands is already over 1 at 0.3 eV, the lowest energy that is looked at, so no onset is given. A clear window, in which it stays under 1 just above the plasmon, is looked for only where the plasmon lies under 5 eV.", "At 633 nm, by axis, ε is 0.77 + 19i along a, −3.7 + 20i along b and 5.8 + 27i along c. Depending on the polarisation, it reflects 53% along a, 57% along b and 55% along c, a contrast of 5 points by the unrounded values.", "The absorption of a small sphere of it in water has no strong, clear peak between 0.5 and 5 eV, but rises to 48 μm² per μm³ by 5 eV. The sphere's plasmon needs ε₁ near −3.5 and a small ε₂.", "From 1.02 eV to 2.39 eV, ε₁ is negative for one polarisation and positive for another, and that is the widest of several such stretches. But to count as hyperbolic it has to be larger in size than ε₂ in both, and no such range is 0.05 eV wide. Within that stretch it comes nearest at 1.42 eV, where ε is −8.6 + 23i along a, −10 + 18i along b and 11 + 19i along c."]}, "run_times": {"this_property": ["r²SCAN single point with independent-particle optics (11 atoms, 320 k-points, 160-point k-mesh for the optics, 136 bands, k·p interpolation between the k-points): 85 s on 4 vCPUs (AMD EPYC)."]}}